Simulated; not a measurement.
{"material": "amorphous Zr₃₄W₂₄Cu₂₃Si₁₉", "family": "amorphous metals", "design": {"base": "Zr", "second": "Si", "second_percent": 19, "third": "Cu", "third_percent": 23, "fourth": "W", "fourth_percent": 24}, "nominal_atomic_percent": {"Cu": 23.0, "Si": 19.0, "W": 24.0, "Zr": 34.0}, "method": "One cell of this glass, which learned potentials quenched from the melt and DFT then relaxed. One cell's values scatter about the glass's. So fast a quench leaves more disorder than a real glass has, and the composition may really crystallise or unmix. VASP then calculated the cells in r²SCAN at one k-point, without spin. A cell counts as relaxed if no force is over 0.15 eV/Å. For the moduli, our DFT code relaxed the atoms of this cell further, to a tolerance of 0.01 eV/Å, in r²SCAN at one k-point, at VASP's volume and with spin treated as in VASP. No atom moved by more than 0.03 Å. Our DFT code then relaxed the atoms again under each of six strains, at ±1%. A cell gives no moduli if an atom then moves by over 0.15 Å. One k-point is coarse for a metal, so a finer mesh could move the moduli either way. The moduli are Voigt's averages, an upper bound. Neighbours are counted within the mean of their solid-angle shells, and their means are over the atoms. The mean bond length averages each kind of bond's median. The formation energy is from the elements' crystals and molecules, whose runs had their own cutoff and k-meshes, with no correction.", "check_against_measurements": {"summary": "Against measurements on amorphous metals, this method's mean error, and its root-mean-square error in a change, were: density 3% high and 9% (31 cases); Young's modulus 9% low and 17% (58 cases, and 2 with no value). Over amorphous materials of all sorts, they were 1% high and 2% for 50 bond lengths, and 1% high and 13% for 53 coordination numbers. No formation energy or thermal conductivity was compared. Magnetisations were compared almost only for alloys rich in Fe, Co and Ni. The spins start parallel, so a dilute alloy can keep a moment here and really be no ferromagnet, as Co₄₅Y₅₅ did, with 0.12 T. Moduli for which DFT relaxed the atoms under strain, as here, weren't compared with measurements. In those that were, a learned potential proposed how the atoms shift, which relaxes them less fully, and so gives stiffer values. So this record's method is probably further below measured moduli, on average, than that comparison shows.", "properties": {"density": {"bar": "missed, with an error in a change of 9%, against a bar of 5.5% and 80% for predicting no change", "least_change_taken_as_resolved": "10%"}, "Young's modulus": {"bar": "unchecked", "least_change_taken_as_resolved": "22%"}}}, "atoms_in_the_cell": {"Cu": 22, "Si": 18, "W": 23, "Zr": 33}, "density_g_per_cm3": 9.334, "youngs_modulus_gpa": 117.493, "mean_coordination": 12.083, "mean_bond_length_angstrom": 2.874, "formation_energy_ev_per_atom": -0.134, "bulk_modulus_gpa": 148.657, "shear_modulus_gpa": 42.935, "failures": [], "structure_from_the_learned_potential": {"cubic_cell_side_angstrom": 11.785, "positions_angstrom": {"Cu": [[0.053, 10.078, 0.983], [11.087, 10.489, 8.771], [1.045, 9.709, 10.434], [0.952, 3.333, 2.18], [1.509, 9.517, 5.396], [9.785, 10.441, 10.893], [9.253, 3.206, 4.447], [5.029, 1.798, 9.239], [7.705, 4.957, 1.416], [2.336, 4.034, 7.284], [3.481, 6.279, 6.298], [0.325, 7.732, 0.926], [4.476, 7.073, 10.903], [7.178, 7.119, 2.355], [1.205, 5.825, 5.73], [8.635, 5.585, 3.786], [10.831, 6.029, 7.157], [1.86, 10.744, 3.158], [2.157, 11.626, 0.598], [2.569, 1.283, 2.599], [3.654, 8.722, 6.841], [8.259, 7.646, 6.354]], "Si": [[6.017, 9.01, 9.963], [10.243, 8.432, 7.498], [5.556, 4.16, 0.659], [7.297, 2.312, 5.494], [2.922, 3.096, 9.451], [6.005, 9.242, 6.294], [8.26, 8.762, 11.033], [0.652, 8.738, 2.983], [9.746, 5.108, 11.1], [2.692, 0.311, 9.953], [3.906, 5.339, 4.224], [7.192, 2.223, 1.591], [8.547, 8.002, 3.913], [10.976, 4.887, 3.969], [5.14, 1.358, 6.454], [7.082, 4.442, 8.615], [11.432, 10.275, 6.524], [6.79, 11.535, 1.583]], "W": [[2.919, 4.691, 11.598], [1.963, 10.699, 7.823], [5.033, 4.431, 9.964], [3.451, 3.744, 2.156], [2.888, 1.37, 7.402], [11.776, 0.243, 10.9], [11.14, 10.803, 4.066], [11.559, 2.156, 4.11], [10.775, 2.761, 11.003], [9.633, 3.514, 8.687], [9.066, 10.02, 5.337], [1.029, 0.499, 5.623], [1.534, 2.376, 11.499], [0.358, 5.184, 0.334], [3.322, 9.034, 9.55], [7.017, 11.591, 5.924], [3.197, 5.914, 8.859], [4.479, 10.753, 11.256], [1.831, 7.052, 10.719], [4.244, 10.97, 2.162], [9.421, 0.848, 9.42], [7.332, 1.77, 8.065], [9.118, 0.873, 0.465]], "Zr": [[6.467, 9.888, 3.698], [0.423, 1.613, 8.615], [11.621, 3.599, 6.368], [10.999, 7.599, 4.911], [8.691, 0.737, 3.47], [2.78, 2.833, 4.816], [8.185, 10.011, 8.24], [3.807, 11.115, 5.22], [9.82, 0.96, 6.479], [8.308, 4.703, 6.333], [4.601, 6.397, 1.825], [10.77, 7.861, 10.442], [9.219, 9.858, 1.874], [1.516, 5.993, 2.812], [4.479, 1.718, 0.261], [8.875, 6.442, 8.78], [7.082, 11.57, 10.619], [11.585, 0.81, 1.81], [1.168, 7.887, 7.807], [3.399, 8.284, 3.977], [5.743, 7.047, 8.117], [2.732, 8.947, 0.947], [6.118, 6.799, 4.927], [7.022, 6.334, 11.11], [5.016, 10.938, 8.256], [6.327, 4.074, 3.538], [9.891, 6.679, 1.72], [5.144, 4.048, 6.721], [9.808, 3.454, 1.788], [5.446, 1.273, 3.556], [0.429, 4.848, 9.379], [7.696, 3.074, 10.856], [6.012, 8.94, 0.9]]}}, "structure_relaxed_by_dft": {"cubic_cell_side_angstrom": 11.76, "positions_angstrom": {"Cu": [[11.516, 9.238, 0.454], [10.881, 10.513, 8.736], [0.866, 9.58, 10.073], [0.998, 2.615, 1.584], [1.414, 9.474, 5.449], [9.833, 10.49, 10.946], [9.425, 2.983, 4.588], [5.028, 1.889, 9.464], [7.947, 4.822, 1.476], [2.377, 4.315, 7.024], [3.363, 6.456, 6.199], [1.181, 7.265, 1.574], [4.56, 7.216, 10.902], [6.922, 6.943, 2.374], [1.02, 5.887, 5.716], [8.532, 5.631, 3.677], [10.695, 5.881, 7.265], [1.81, 10.731, 3.33], [2.395, 0.493, 0.583], [2.553, 1.192, 2.868], [3.658, 8.765, 6.855], [8.046, 7.594, 6.488]], "Si": [[5.907, 9.22, 10.069], [10.064, 8.202, 7.556], [5.628, 4.525, 0.636], [7.272, 2.355, 5.46], [3.37, 3.629, 9.005], [6.074, 9.318, 6.362], [8.216, 8.968, 10.995], [0.153, 9.058, 2.701], [9.919, 5.041, 11.066], [2.688, 0.078, 9.85], [3.748, 5.267, 4.208], [7.363, 2.37, 1.744], [8.292, 7.9, 3.952], [10.634, 4.985, 4.313], [5.052, 1.44, 6.443], [7.206, 4.023, 8.432], [11.283, 10.134, 6.592], [6.772, 11.536, 1.563]], "W": [[3.156, 4.741, 11.331], [1.909, 10.661, 7.756], [5.425, 4.825, 9.871], [3.389, 3.707, 1.982], [2.855, 1.58, 7.611], [0.149, 0.211, 10.819], [11.013, 10.843, 4.248], [11.669, 1.808, 3.943], [10.999, 2.693, 11.017], [9.743, 3.479, 8.641], [8.837, 9.899, 5.379], [1.054, 0.454, 5.754], [1.945, 2.467, 10.815], [0.607, 4.941, 0.312], [3.28, 9.083, 9.519], [6.977, 11.631, 5.932], [3.336, 6.178, 8.768], [4.594, 11.058, 11.35], [1.855, 7.126, 10.749], [4.179, 11.049, 2.174], [9.442, 0.897, 9.435], [7.281, 1.557, 8.057], [9.14, 0.964, 0.497]], "Zr": [[6.37, 9.9, 3.694], [0.265, 1.48, 8.499], [11.702, 3.392, 6.253], [10.822, 7.714, 4.872], [8.672, 0.62, 3.501], [2.888, 2.686, 4.879], [8.126, 10.041, 8.287], [3.777, 11.069, 5.294], [9.718, 0.888, 6.48], [8.363, 4.747, 6.19], [4.043, 6.509, 1.772], [10.66, 7.66, 10.331], [9.074, 9.681, 1.92], [1.193, 5.016, 3.083], [4.881, 1.953, 0.505], [8.536, 6.212, 8.913], [7.138, 11.65, 10.612], [11.536, 0.084, 1.682], [1.062, 7.839, 7.742], [2.829, 8.139, 3.78], [5.724, 7.319, 8.211], [2.455, 9.466, 0.695], [5.795, 6.956, 4.951], [7.266, 6.593, 11.456], [4.973, 11.06, 8.279], [6.187, 4.188, 3.437], [10.296, 6.636, 1.709], [5.176, 4.156, 6.72], [10.057, 3.351, 1.951], [5.492, 1.284, 3.59], [0.679, 4.778, 9.235], [7.791, 3.165, 10.889], [5.857, 8.982, 0.985]]}}, "run_times": ["tight r²SCAN relaxation in our DFT code, 6 runs (96 to 104 atoms): 37 to 93 s each on 16 vCPUs (AMD EPYC, Intel Xeon).", "r²SCAN relaxations in our DFT code at a strain of each sign, 26 runs (96 to 104 atoms): 62 to 299 s each on 16 vCPUs (AMD EPYC, Intel Xeon)."]}